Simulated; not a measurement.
{"material": "amorphous SiO₂/largely crystalline HfO₂ with an oxide layer of 75% Zr and 25% Ga", "family": "dipole layers between amorphous silica and largely crystalline hafnia", "design": {"dopant": "Ga", "codopant": "Zr", "share": 75}, "added_cations_1e14_per_cm2": {"Ga": 1.81, "Zr": 5.44}, "method": "Learned potentials made this structure. NEP89 quenched the two films, and PET-MAD relaxed them, and then, with every mass set to 25 u, melted the middle of the stack at 5000 K, held it at 3200 K for 4.5 ps, cooled it to 1400 K in 9 ps and then to 100 K, and relaxed it. r²SCAN at 500 eV (PAW, Γ point, dipole correction) then relaxed it for up to 12 steps, towards 0.12 eV/Å. Atoms tagged 0 stayed where the potentials put them, and those tagged 2 moved as one body. The undoped stacks' and crystalline oxides' values were calculated beforehand in the DFT code, with the same PAW files. A threshold shift is the vacuum step of a blank, which is the same stack with a layer of HfO₂, less this stack's.", "check_against_measurements": "This method missed its check: for six elements, differences between mean shifts were 0.32 V off, where 0.25 was allowed and predicting no change gives 0.44. That supports a large change's direction, and not its size. The other quantities are unchecked. No measured shift was compared for Ga. No measured shift was compared for Zr.", "limits": "There is no silicon channel, gate metal or fixed charge, and the layer was put at the interface by hand. The potentials have no explicit long-range electrostatics. PET-MAD's energies favour large dipoles more than r²SCAN's do, so it probably exaggerates differences between layers. The slab's free faces can set its gap. The melt's height is fixed by an assumed volume for each oxide, which the added thickness mostly repeats.", "note": "This is one small glass. Its step scatters from glass to glass by 0.6 to 1.2 V, depending on the layer, so only the mean of many is a prediction. A state's shares are as the DFT code divides it among the atoms, and another division would give other shares.", "zero_of_the_shifts": "The blank only adds HfO₂ to HfO₂, which should shift nothing, yet its vacuum step lies 0.26 ± 0.05 V from that of the stack with no layer, for an unknown cause. So the zero of these shifts is unsure by about that much, and those from the blank were mostly more negative than the measured ones. This layer's mean shift is negative from the blank and positive from the stack with no layer, so the calculation doesn't show which way it moves a threshold.", "threshold_shift_of_all_cells_V": {"mean": -0.152, "standard_error": 0.068, "cells": 128, "mean_from_the_stack_with_no_layer": 0.113}, "r2SCAN": {"vacuum_step_hafnia_less_silica_eV": -2.14, "slab_gap_eV": 4.068, "highest_filled_state_shares": {"Si": 0.03, "O": 0.96, "Hf": 0.0, "Zr": 0.01, "Ga": 0.0}, "lowest_empty_state_shares": {"Si": 0.01, "O": 0.41, "Hf": 0.26, "Zr": 0.27, "Ga": 0.05}, "threshold_shift_V": 0.048, "largest_force_left_eV_per_angstrom": 0.112, "dopants": {"Ga": {"effective_coordination_number": 3.86, "oxygen_bond_angstrom": 1.855, "share_of_its_oxygens_on_Si": 0.25, "share_of_its_oxygens_on_Hf": 0.62}, "Zr": {"effective_coordination_number": 4.98, "oxygen_bond_angstrom": 2.065, "share_of_its_oxygens_on_Si": 0.63, "share_of_its_oxygens_on_Hf": 0.41}}, "Si_O_Si_bridges": 38, "oxygens_on_one_Si": 20, "O_O_bonds": 0}, "structure_from_the_learned_potentials": {"cell_angstrom": [10.5, 10.5, 29.0], "elements": "Si O Si Si Si O O O O Si O O Si O O O O O Si O O Si O O Si Si O Si O Si O O O O Si O O Si O Si O O O Si Si O Si Si Si O Si O O O Si O O O O O O O O Si O O O O O Si O O O Hf Hf Hf Hf Hf Hf O Hf O Hf O O O O O Hf Hf O O O O Hf O O O Hf O O O O O Hf O O O O Hf Hf Hf Hf O O O O O O O O Hf O Hf O O O Hf O O O O Hf O O O O Hf O Hf O O Hf O O O Zr Zr O O O O O O O Ga O Zr Zr O O O O O Ga Zr Zr", "tags": "11110110001110111110001100100110001001000111100100111100011001000011011112122121111121212221122221111212121121221211221111211221112211222222122211111111111111111111111", "positions_angstrom": [[8.331, 9.033, 11.863], [8.17, 0.173, 11.904], [4.457, 4.984, 11.734], [2.267, 7.257, 9.474], [8.864, 7.868, 6.334], [10.236, 2.262, 11.944], [1.313, 6.133, 10.196], [5.533, 2.681, 6.672], [7.373, 4.471, 6.032], [2.384, 2.802, 8.887], [2.815, 3.675, 15.218], [9.325, 4.02, 10.196], [6.824, 3.942, 12.997], [10.433, 10.126, 8.563], [4.422, 10.173, 10.54], [9.112, 1.462, 9.749], [8.583, 8.461, 10.363], [3.532, 1.94, 9.677], [7.627, 7.575, 9.346], [9.747, 3.645, 5.383], [7.304, 3.575, 8.476], [9.928, 2.061, 5.763], [7.306, 3.373, 14.451], [9.456, 8.432, 12.904], [4.35, 5.27, 8.792], [6.373, 3.944, 7.182], [2.814, 8.16, 10.674], [0.784, 9.171, 7.55], [3.167, 4.187, 8.672], [1.453, 5.798, 11.788], [5.611, 5.152, 15.805], [6.188, 0.344, 5.653], [8.029, 0.079, 7.498], [1.421, 7.861, 8.236], [10.072, 2.623, 10.403], [2.064, 2.247, 7.424], [4.922, 0.519, 8.006], [6.973, 1.36, 11.842], [10.311, 8.581, 6.413], [8.949, 4.845, 6.164], [3.718, 6.763, 8.871], [0.852, 9.879, 12.142], [5.212, 3.92, 12.692], [8.464, 4.621, 9.008], [4.786, 0.916, 9.617], [1.906, 10.106, 6.867], [2.13, 1.106, 6.291], [6.512, 8.76, 16.391], [5.07, 1.144, 6.505], [5.334, 5.141, 7.523], [1.877, 2.405, 15.08], [2.852, 4.962, 11.932], [6.154, 1.389, 10.418], [7.819, 5.979, 9.578], [7.746, 10.481, 5.893], [3.649, 1.097, 5.707], [9.071, 6.394, 5.659], [5.01, 4.841, 10.215], [3.466, 3.543, 17.973], [9.815, 1.931, 7.392], [0.899, 1.515, 5.292], [6.235, 1.15, 13.287], [9.45, 4.824, 7.721], [9.256, 0.728, 8.331], [8.181, 7.773, 7.819], [7.981, 8.925, 5.453], [1.234, 8.924, 14.523], [7.524, 2.918, 11.94], [8.751, 1.072, 5.175], [0.609, 8.548, 13.022], [6.111, 7.97, 9.733], [1.046, 2.782, 9.754], [1.715, 1.522, 16.453], [7.044, 9.113, 23.395], [3.276, 8.374, 15.174], [8.794, 6.529, 22.296], [5.292, 1.277, 22.294], [3.541, 5.012, 19.654], [5.292, 6.526, 22.298], [7.662, 5.853, 17.897], [7.01, 5.1, 19.72], [5.268, 1.027, 20.179], [8.877, 2.284, 18.47], [3.15, 6.487, 15.196], [1.791, 10.408, 23.765], [0.11, 3.462, 18.186], [0.047, 5.12, 21.817], [1.861, 6.254, 20.163], [0.043, 9.116, 23.396], [1.792, 6.527, 22.301], [0.039, 10.37, 21.812], [2.112, 8.73, 16.898], [1.872, 3.757, 19.934], [3.541, 10.365, 21.81], [0.043, 3.864, 23.398], [7.044, 2.39, 22.006], [1.79, 2.714, 23.822], [5.278, 6.134, 20.183], [8.851, 7.522, 18.464], [3.485, 0.907, 18.323], [8.814, 6.315, 20.164], [8.794, 7.965, 23.823], [10.071, 9.009, 17.744], [5.292, 10.406, 23.767], [6.908, 10.047, 19.672], [0.044, 7.646, 22.006], [7.028, 1.065, 18.306], [8.648, 3.79, 19.747], [8.791, 10.406, 23.771], [3.545, 10.048, 19.786], [8.794, 1.278, 22.296], [3.543, 9.113, 23.394], [10.461, 10.096, 19.702], [1.792, 7.967, 23.825], [1.669, 0.994, 20.153], [0.16, 6.468, 18.268], [7.045, 10.363, 21.81], [3.542, 7.64, 22.009], [5.19, 9.031, 19.647], [8.73, 8.945, 19.931], [7.085, 10.106, 15.711], [5.167, 2.052, 18.278], [0.042, 2.398, 22.003], [1.791, 2.255, 18.5], [7.915, 3.041, 16.857], [7.044, 7.64, 22.007], [8.79, 5.156, 23.768], [3.756, 4.99, 16.322], [8.884, 1.007, 20.15], [7.236, 5.508, 13.186], [5.293, 2.714, 23.82], [3.539, 5.113, 21.814], [0.13, 4.929, 19.667], [5.245, 1.986, 16.278], [7.04, 5.114, 21.812], [3.542, 2.391, 22.007], [5.291, 5.155, 23.77], [3.541, 3.862, 23.398], [8.794, 2.714, 23.824], [1.79, 1.279, 22.292], [9.342, 5.406, 15.218], [5.293, 7.965, 23.821], [7.043, 3.862, 23.396], [1.792, 5.157, 23.777], [0.268, 4.908, 12.391], [7.067, 7.472, 15.512], [4.724, 8.393, 11.171], [0.335, 0.955, 13.233], [1.371, 7.175, 12.67], [4.928, 6.463, 12.165], [0.015, 0.917, 18.127], [2.176, 1.307, 13.932], [4.894, 8.725, 16.331], [7.173, 8.668, 17.899], [1.788, 8.952, 19.541], [10.306, 4.531, 14.045], [0.376, 2.919, 14.608], [6.753, 1.485, 15.22], [6.174, 7.173, 13.702], [5.613, 3.762, 19.241], [3.192, 6.163, 17.987], [4.493, 8.492, 13.518], [6.886, 8.453, 12.371], [9.913, 0.352, 14.946], [1.809, 7.45, 18.357], [7.611, 4.884, 16.022], [0.573, 10.109, 16.357]]}, "structure_after_r2SCAN": {"cell_angstrom": [10.5, 10.5, 29.0], "elements": "Si O Si Si Si O O O O Si O O Si O O O O O Si O O Si O O Si Si O Si O Si O O O O Si O O Si O Si O O O Si Si O Si Si Si O Si O O O Si O O O O O O O O Si O O O O O Si O O O Hf Hf Hf Hf Hf Hf O Hf O Hf O O O O O Hf Hf O O O O Hf O O O Hf O O O O O Hf O O O O Hf Hf Hf Hf O O O O O O O O Hf O Hf O O O Hf O O O O Hf O O O O Hf O Hf O O Hf O O O Zr Zr O O O O O O O Ga O Zr Zr O O O O O Ga Zr Zr", "tags": "11110110001110111110001100100110001001000111100100111100011001000011011112122121111121212221122221111212121121221211221111211221112211222222122211111111111111111111111", "positions_angstrom": [[8.26, 8.947, 11.889], [8.14, 0.092, 11.861], [4.494, 4.93, 11.699], [2.259, 7.237, 9.453], [8.864, 7.868, 6.334], [10.216, 2.231, 11.929], [1.328, 6.068, 10.121], [5.533, 2.681, 6.672], [7.373, 4.471, 6.032], [2.384, 2.802, 8.887], [3.029, 3.487, 14.978], [9.324, 4.02, 10.189], [6.853, 3.882, 12.937], [10.433, 10.126, 8.563], [4.392, 10.137, 10.512], [9.094, 1.461, 9.747], [8.555, 8.394, 10.392], [3.518, 1.927, 9.684], [7.614, 7.553, 9.334], [9.747, 3.645, 5.383], [7.304, 3.575, 8.476], [9.928, 2.061, 5.763], [7.37, 3.272, 14.362], [9.426, 8.372, 12.896], [4.35, 5.27, 8.792], [6.373, 3.944, 7.182], [2.77, 8.113, 10.684], [0.784, 9.171, 7.55], [3.167, 4.187, 8.672], [1.475, 5.719, 11.698], [5.629, 5.286, 15.463], [6.188, 0.344, 5.653], [8.029, 0.079, 7.498], [1.421, 7.861, 8.236], [10.063, 2.621, 10.387], [2.064, 2.247, 7.424], [4.922, 0.519, 8.006], [6.981, 1.31, 11.787], [10.311, 8.581, 6.413], [8.949, 4.845, 6.164], [3.718, 6.763, 8.871], [0.817, 9.761, 12.005], [5.244, 3.844, 12.633], [8.462, 4.615, 9.0], [4.76, 0.891, 9.606], [1.906, 10.106, 6.867], [2.13, 1.106, 6.291], [6.743, 8.527, 16.142], [5.07, 1.144, 6.505], [5.334, 5.141, 7.523], [2.048, 2.247, 14.878], [2.889, 4.919, 11.88], [6.14, 1.349, 10.389], [7.8, 5.96, 9.571], [7.746, 10.481, 5.893], [3.649, 1.097, 5.707], [9.071, 6.394, 5.659], [5.045, 4.823, 10.186], [3.562, 3.465, 17.744], [9.815, 1.931, 7.392], [0.899, 1.515, 5.292], [6.26, 1.108, 13.239], [9.45, 4.824, 7.721], [9.256, 0.728, 8.331], [8.181, 7.773, 7.819], [7.981, 8.925, 5.453], [1.222, 8.835, 14.401], [7.545, 2.869, 11.868], [8.751, 1.072, 5.175], [0.564, 8.451, 12.906], [6.101, 7.953, 9.708], [1.044, 2.775, 9.758], [1.852, 1.402, 16.269], [7.119, 8.979, 23.164], [3.205, 8.207, 14.944], [8.869, 6.395, 22.066], [5.366, 1.144, 22.063], [3.641, 4.906, 19.419], [5.367, 6.393, 22.067], [7.718, 5.752, 17.681], [7.09, 4.982, 19.484], [5.365, 0.899, 19.955], [8.947, 2.209, 18.234], [3.0, 6.325, 14.98], [1.866, 10.274, 23.534], [0.193, 3.364, 17.974], [0.122, 4.987, 21.586], [1.948, 6.149, 19.933], [0.118, 8.982, 23.165], [1.867, 6.394, 22.07], [0.114, 10.236, 21.581], [2.296, 8.684, 16.751], [1.961, 3.658, 19.712], [3.616, 10.231, 21.579], [0.118, 3.73, 23.167], [7.119, 2.257, 21.775], [1.865, 2.58, 23.591], [5.359, 6.029, 19.954], [8.935, 7.394, 18.236], [3.572, 0.828, 18.13], [8.896, 6.202, 19.932], [8.869, 7.831, 23.592], [10.158, 8.902, 17.533], [5.367, 10.272, 23.536], [6.978, 9.93, 19.433], [0.119, 7.512, 21.775], [7.109, 0.938, 18.054], [8.732, 3.681, 19.54], [8.866, 10.273, 23.54], [3.598, 9.94, 19.555], [8.869, 1.144, 22.065], [3.618, 8.98, 23.164], [10.511, 9.991, 19.481], [1.867, 7.834, 23.594], [1.742, 0.886, 19.934], [0.254, 6.37, 18.05], [7.12, 10.23, 21.58], [3.617, 7.506, 21.778], [5.237, 8.933, 19.368], [8.8, 8.824, 19.702], [7.128, 9.944, 15.51], [5.253, 1.958, 18.083], [0.117, 2.264, 21.772], [1.878, 2.161, 18.295], [7.916, 3.024, 16.728], [7.118, 7.506, 21.776], [8.864, 5.022, 23.537], [3.823, 4.903, 16.07], [8.943, 0.892, 19.914], [7.252, 5.435, 13.28], [5.368, 2.58, 23.589], [3.614, 4.979, 21.584], [0.21, 4.816, 19.44], [5.299, 1.88, 16.098], [7.115, 4.98, 21.581], [3.617, 2.257, 21.776], [5.366, 5.021, 23.539], [3.616, 3.728, 23.167], [8.869, 2.581, 23.593], [1.865, 1.146, 22.061], [9.537, 5.233, 15.143], [5.368, 7.831, 23.59], [7.118, 3.728, 23.165], [1.867, 5.023, 23.546], [0.309, 4.79, 12.264], [7.496, 7.282, 15.367], [4.692, 8.354, 11.14], [0.374, 0.85, 13.098], [1.325, 7.072, 12.606], [4.985, 6.387, 12.167], [0.1, 0.827, 17.915], [2.259, 1.111, 13.75], [5.186, 8.171, 15.726], [7.23, 8.535, 17.7], [1.839, 8.842, 19.348], [10.436, 4.373, 13.917], [0.544, 2.792, 14.483], [6.867, 1.388, 15.143], [6.033, 7.093, 13.798], [5.673, 3.652, 19.072], [3.275, 6.066, 17.754], [4.325, 8.442, 13.299], [6.842, 8.368, 12.462], [9.95, 0.313, 14.838], [1.903, 7.346, 18.166], [7.698, 4.919, 15.722], [0.65, 10.045, 16.191]]}, "run_times": ["melt and quench of 2 cells with the learned potential PET-MAD, 64 runs (167 atoms): 3,161 to 8,061 s each on 4 vCPUs (AMD EPYC).", "r²SCAN relaxation, 128 runs (167 atoms): 102 to 1,540 s each on 16 vCPUs (AMD EPYC, Intel Xeon).", "HSE06 single point, 4 runs (167 atoms): 429 to 644 s each on 16 vCPUs (AMD EPYC)."]}